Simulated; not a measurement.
{"formula": "BiGa3(BO3)4", "space_group": "R32", "property": "phonon spectrum", "method": {"name": "harmonic phonons by finite displacements in r²SCAN", "program": "The DFT code for the forces and phonopy 4.13 for the interpolation, with our own scripts for the force constants and sums", "known_error": "In our tests of r²SCAN on insulators without moments, the highest optical frequency at Γ, without any longitudinal shift, was typically 1.3% from the measured one (91 crystals) and the entropy at 298 K 1.2% (62), with nine in ten within about 6 and 4%, but one soft polar mode was 30% too low."}, "notes": ["The force constants are from frozen waves at 4 distinct wavevectors, on a superlattice that is at least 12 Å across.", "The LO–TO splitting is from Born charges and ε∞ found by perturbation theory with r²SCAN.", "The optical frequencies at Γ are without the shift of the longitudinal modes.", "The sums over the modes are given whether or not the crystal survives to each temperature, and leave out anharmonicity and thermal expansion.", "An instability between the calculated wavevectors could be missed, as could a weak one to a uniform strain.", "The Debye temperature is that of a Debye spectrum with the same mean frequency, and can lie far from the usual one, which rests on the sound waves.", "The dispersion's lines are in the reciprocal axes of the conventional cell, and run from Γ up to the wave that doubles the primitive cell. A point with * is interpolated, which is least sure for the lowest branches, and can make a real mode imaginary. At ζ = 0 the longitudinal modes have their shift for that direction.", "Wavevectors q are in the reciprocal axes of the conventional cell. After ≡ comes the shortest equivalent one.", "The vibrations are calculated without spin–orbit coupling, which can shift them with such heavy atoms.", "The remaining notes are on the crystal's structure and ground state.", "With spin–orbit coupling a gap in r²SCAN is usually too narrow, so it needn't be nearer the real one than the gap without."], "values": {"has_imaginary_modes": false, "highest_frequency_cm-1": 1428, "optical_frequencies_at_gamma_cm-1": [51, 86, 86, 135, 162, 162, 174, 182, 195, 197, 197, 219, 219, 248, 258, 258, 261, 276, 276, 290, 316, 316, 365, 365, 391, 391, 393, 405, 405, 427, 461, 461, 487, 587, 587, 636, 638, 641, 641, 676, 676, 681, 732, 732, 758, 952, 975, 975, 1002, 1222, 1222, 1257, 1257, 1272, 1287, 1314, 1314], "highest_longitudinal_frequency_at_gamma_cm-1": 1428, "frequencies_at_zone_boundary_cm-1": {"q = (1/2, 0, 1/2)": [54, 70, 99, 116, 124, 130, 156, 170, 190, 192, 197, 200, 221, 223, 235, 236, 240, 257, 269, 271, 277, 291, 296, 328, 334, 336, 354, 380, 390, 392, 404, 410, 415, 441, 465, 476, 589, 600, 622, 635, 642, 655, 674, 676, 717, 718, 741, 768, 952, 981, 990, 990, 1219, 1225, 1247, 1273, 1278, 1313, 1319, 1360], "q = (0, 1/2, 1) ≡ (1/2, 1/2, 0)": [63, 77, 93, 110, 135, 148, 163, 180, 187, 200, 213, 213, 231, 232, 238, 248, 255, 259, 260, 283, 286, 297, 305, 306, 331, 344, 347, 360, 376, 388, 391, 417, 423, 425, 438, 478, 589, 603, 615, 638, 647, 665, 676, 676, 687, 729, 746, 763, 961, 982, 982, 996, 1197, 1212, 1238, 1273, 1298, 1309, 1317, 1423], "q = (0, 0, 3/2) ≡ (0, 1, 1/2)": [76, 95, 95, 142, 142, 166, 166, 169, 186, 191, 191, 224, 224, 228, 242, 242, 253, 253, 276, 295, 297, 304, 304, 326, 326, 330, 340, 340, 347, 361, 393, 403, 403, 467, 467, 476, 586, 596, 596, 648, 648, 665, 677, 677, 708, 708, 750, 759, 955, 986, 986, 998, 1195, 1195, 1211, 1268, 1268, 1369, 1379, 1379]}, "dispersion_cm-1": {"(ζ, 0, 0)": {"ζ = 0": [0, 0, 0, 51, 86, 94, 135, 162, 162, 174, 182, 195, 197, 197, 219, 221, 248, 258, 261, 261, 276, 290, 290, 316, 357, 365, 365, 391, 393, 402, 405, 427, 454, 461, 474, 487, 587, 589, 636, 638, 641, 641, 676, 681, 682, 732, 736, 758, 952, 975, 977, 1002, 1222, 1244, 1257, 1272, 1272, 1287, 1314, 1428], "ζ = 3/4*": [76, 81, 89, 99, 132, 150, 163, 177, 185, 200, 208, 221, 225, 229, 238, 242, 251, 261, 272, 277, 291, 301, 306, 307, 335, 336, 347, 355, 367, 379, 402, 410, 417, 434, 453, 486, 586, 595, 606, 642, 653, 666, 676, 679, 687, 730, 743, 767, 956, 982, 987, 995, 1197, 1213, 1230, 1271, 1281, 1315, 1345, 1413], "ζ = 3/2": [63, 77, 93, 110, 135, 148, 163, 180, 187, 200, 213, 213, 231, 232, 238, 248, 255, 259, 260, 283, 286, 297, 305, 306, 331, 344, 347, 360, 376, 388, 391, 417, 423, 425, 438, 478, 589, 603, 615, 638, 647, 665, 676, 676, 687, 729, 746, 763, 961, 982, 982, 996, 1197, 1212, 1238, 1273, 1298, 1309, 1317, 1423]}, "(ζ, ζ, 0)": {"ζ = 0": [0, 0, 0, 51, 86, 94, 135, 162, 162, 174, 182, 195, 197, 197, 219, 221, 248, 258, 261, 261, 276, 290, 290, 316, 357, 365, 365, 391, 393, 402, 405, 427, 454, 461, 474, 487, 587, 589, 636, 638, 641, 641, 676, 681, 682, 732, 736, 758, 952, 975, 977, 1002, 1222, 1244, 1257, 1272, 1272, 1287, 1314, 1428], "ζ = 1/3*": [54, 69, 85, 103, 121, 147, 168, 173, 188, 195, 199, 207, 211, 228, 232, 243, 245, 258, 269, 282, 284, 295, 298, 306, 342, 344, 351, 364, 371, 393, 407, 418, 424, 436, 445, 482, 589, 605, 617, 638, 644, 659, 676, 678, 685, 730, 743, 762, 956, 981, 988, 993, 1207, 1215, 1242, 1272, 1297, 1302, 1316, 1424], "ζ = 1/2": [63, 77, 93, 110, 135, 148, 163, 180, 187, 200, 213, 213, 231, 232, 238, 248, 255, 259, 260, 283, 286, 297, 305, 306, 331, 344, 347, 360, 376, 388, 391, 417, 423, 425, 438, 478, 589, 603, 615, 638, 647, 665, 676, 676, 687, 729, 746, 763, 961, 982, 982, 996, 1197, 1212, 1238, 1273, 1298, 1309, 1317, 1423]}, "(0, 0, ζ)": {"ζ = 0": [0, 0, 0, 57, 86, 86, 153, 162, 162, 180, 182, 197, 197, 197, 219, 219, 257, 258, 258, 276, 276, 290, 316, 316, 343, 365, 365, 391, 391, 405, 405, 416, 434, 461, 461, 487, 587, 587, 636, 638, 641, 641, 676, 676, 732, 732, 732, 796, 952, 975, 975, 1002, 1222, 1222, 1257, 1257, 1272, 1287, 1314, 1314], "ζ = 3/4*": [83, 85, 88, 100, 119, 152, 172, 185, 186, 195, 196, 202, 215, 231, 237, 239, 247, 269, 271, 272, 274, 306, 312, 316, 321, 342, 346, 367, 372, 374, 411, 415, 425, 437, 453, 484, 580, 600, 601, 646, 648, 662, 677, 679, 700, 735, 737, 781, 956, 978, 984, 998, 1198, 1217, 1238, 1267, 1284, 1304, 1337, 1385], "ζ = 3/2": [76, 95, 95, 142, 142, 166, 166, 169, 186, 191, 191, 224, 224, 228, 242, 242, 253, 253, 276, 295, 297, 304, 304, 326, 326, 330, 340, 340, 347, 361, 393, 403, 403, 467, 467, 476, 586, 596, 596, 648, 648, 665, 677, 677, 708, 708, 750, 759, 955, 986, 986, 998, 1195, 1195, 1211, 1268, 1268, 1369, 1379, 1379]}}, "density_of_states": {"bin_width_cm-1": 100, "percent_of_modes": [6, 12, 19, 13, 9, 2, 12, 6, 0, 7, 0, 1, 8, 4, 1]}, "mean_frequency_cm-1": 531, "mean_frequency_by_element_cm-1": {"Bi": 100, "Ga": 233, "B": 898, "O": 519}, "debye_temperature_of_the_mean_frequency_K": 1018, "widest_gap_cm-1": 188, "branch_groups": [{"branches": 36, "range_cm-1": [0, 487], "kinetic_energy_percent": {"O": 60, "Ga": 25}}, {"branches": 11, "range_cm-1": [580, 750], "kinetic_energy_percent": {"O": 73, "B": 26}}, {"branches": 1, "range_cm-1": [758, 796], "kinetic_energy_percent": {"B": 66, "O": 34}}, {"branches": 1, "range_cm-1": [952, 961], "kinetic_energy_percent": {"O": 99}}, {"branches": 3, "range_cm-1": [974, 1002], "kinetic_energy_percent": {"O": 99}}, {"branches": 8, "range_cm-1": [1190, 1428], "kinetic_energy_percent": {"B": 72, "O": 28}}], "zero_point_energy_meV_per_atom": 98.7, "vibrational_free_energy_meV_per_atom": {"50 K": 99, "100 K": 98, "200 K": 91, "298 K": 78, "600 K": 10, "1000 K": -131}, "vibrational_entropy_J_per_K_mol_atoms": {"50 K": 0.8, "100 K": 3.3, "200 K": 9.4, "298 K": 15.0, "600 K": 28.0, "1000 K": 39.4}, "isochoric_heat_capacity_J_per_K_mol_atoms": {"50 K": 1.9, "100 K": 5.8, "200 K": 12.0, "298 K": 15.7, "600 K": 21.1, "1000 K": 23.3}, "isochoric_specific_heat_at_298_K_J_per_g_K": 0.48, "mean_on_site_force_constant_N_per_m": {"Bi": 184, "Ga": 273, "B": 615, "O": 346}, "rms_displacement_along_one_axis_at_298_K_Å": {"Bi": 0.075, "Ga": 0.063, "B": 0.068, "O": 0.08}, "rms_displacement_along_one_axis_at_0_K_Å": {"Bi": 0.031, "Ga": 0.036, "B": 0.05, "O": 0.055}, "rms_displacement_by_axis_at_298_K_Å": {"Bi": {"c": 0.079, "perpendicular to c": 0.073}, "Ga": {"c": 0.065, "perpendicular to c": 0.062}, "B": {"c": 0.076, "perpendicular to c": 0.063}, "O": {"c": 0.09, "perpendicular to c": 0.074}}}, "structure": {"cell": {"a": 9.512, "c": 7.479}, "sites": [["Bi", "3a", 0, 0, 0], ["Ga", "9d", 0.5529, 0, 0], ["B", "3b", 0, 0, 0.5], ["B", "9e", 0.4455, 0, 0.5], ["O", "9e", 0.5905, 0, 0.5], ["O", "9e", 0.8545, 0, 0.5], ["O", "18f", 0.0285, 0.2165, 0.1867]], "relaxed_in": "r²SCAN", "starting_structure": "a calculated one from the Alexandria database"}, "ground_state": {"method": "r²SCAN", "program": "dft", "energy_above_hull_meV_per_atom": 8, "magnetic_order": "none"}, "notes_on_the_results": {"notes": ["The zone's boundary is listed only where a wave doubles the cell. The softest mode there has 75% of its kinetic energy on Bi, 13% on O and 11% on Ga. Bi moves furthest.", "The remaining notes are on the crystal's structure and ground state.", "Without spin–orbit coupling, a wide gap in r²SCAN of an oxide of Bi is typically within about 10% of the measured edge of absorption."]}, "run_times": {"this_property": ["r²SCAN single point, 27 runs (20 atoms, 4×4×4 k-mesh): 10 to 24 s each on 4 vCPUs (AMD EPYC), summing to 8.8 min.", "r²SCAN single point, 75 runs (40 atoms, 32 k-points): 11 to 19 s each on 16 vCPUs, summing to 18 min.", "r²SCAN DFPT permittivity and Born charges with their ground state (20 atoms, 54 k-points, further k-points of its own for the field's response): 14 s on 16 vCPUs (AMD EPYC).", "phonopy, phonon spectrum and thermal properties from given force constants (20 atoms): 5 s on 4 vCPUs (Intel Xeon).", "phonopy, phonon density of states from given force constants (20 atoms): 3 s on 4 vCPUs (Intel Xeon).", "phonopy, phonon dispersion from given force constants (20 atoms): 2 s on 4 vCPUs (Intel Xeon).", "Together these used 5.5 vCPU-hours."]}}